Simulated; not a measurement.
{"step": "HI* → H* + I*", "covered_by": "C6H6*, 3 in the cell, or 1.7 a nm²", "abbreviations": {"C6H6": "benzene, C6H6"}, "face": "Mo(110)", "about": "Part of a network of reactions for the thermal atomic layer deposition of Mo on itself. The slab was cut from the crystal at rev-vdW-DF2's lattice (a = 3.149 Å), and is 6.7 Å thick, with its lowest 50% of atoms held. In rev-vdW-DF2's tests of this slab with Cl, CO and an adatom, a finer k-mesh than the energies' moved an energy of adsorption by up to 0.03 eV (1.5%), a wider cell (where the site was the same) by 0.02 eV (0.8%), and more held layers by 0.02 eV (0.9%), where the percentages are of those energies' mean size. ", "method": "Plane-wave PAW DFT in our DFT code. rev-vdW-DF2 made the structures and vibrations, from starts that learned potentials proposed, and r²SCAN+rVV10, optB88-vdW and RPBE are single points on those structures. optB88-vdW is close kin to rev-vdW-DF2, so their agreement shows little. RPBE has no dispersion, so it binds large fragments too weakly, to the slab and to each other. A star marks what is adsorbed. Energies are electronic, with no zero-point energy unless they say so. PET-MAD ran with D3 dispersion. The slab is Mo100, with its lowest 50 atoms held, in a cell of 1.75 nm² by 22.5 Å, with a dipole correction. Its k-mesh is 2×2 shifted for structures and 3×3 for energies, which are extrapolated from a Gaussian smearing of 0.2 eV. Each energy had a search for lower electronic states. rev-vdW-DF2's also tested for a magnet, and the other methods have spin only where it found one. In a bond or a structure the slab's atoms are marked (s) and the layer's (l), and z is from the slab's highest atom under the layer alone. Atoms count as bonded within 1.22 times the sum of their covalent radii plus 0.1 Å, and hollows of different stacking aren't told apart. Wavenumbers are with the slab held still, so by the reduced mass the stretch of a bond to one of its atoms is too low, by up to about half where that atom is much the lighter. The layer is held still too, so the stretch of a heavy atom's bond to one of its light atoms can be several times too low. The layer's copies are spectators, and whatever the equation names is added to them. Every structure has that same count, which stay whole on the slab but are arranged anew, and its energy is taken against the layer alone, as its own search arranged it, which needn't be the lowest way. What is added can squeeze the spectators into the rest of a small cell, which can cost more than on a wide face at this coverage. Only a metal atom that is added, bare or in a complex, may bond to spectators, and not if one of its ligands is their like. Any other bond to one counts as another species, and so as another step. Whether such a layer would form, or last at a process's temperature, isn't tested here. Each reactant and product is at its lowest found, in a cell of its own with the whole layer.", "the_layer_alone_in_rev-vdW-DF2": {"copies_by_their_bonds": {"C to 1 Mo (×3); C to 2 Mo (×2); C to 3 Mo": 3}}, "search": "The learned potential PET-MAD began 18 scans and 40 guesses with the bonds half made, tried tops in 112 further arrangements of the spectators, and refined the lowest. DFT tried 3 of its lowest paths, and a lower one may exist. Moves between sites, of the spectators too, are taken to be faster than the step.", "known_errors": ["Against 15 barriers of small molecules on Ru, Rh, Ir and NiAl, derived from measurements (three are those of functionals that match molecular beams, one of them RPBE), the mean absolute error was 0.41 eV (46% of the mean size) in rev-vdW-DF2, 0.50 (55%) in r²SCAN+rVV10, 0.35 (39%) in optB88-vdW and 0.16 (18%) in RPBE. On average rev-vdW-DF2 put the 7 from the gas 0.56 eV (77%) too low, the 5 splittings on the surface 0.29 eV (31%) too low and the 3 recombinations 0.28 eV (22%) too high. In rev-vdW-DF2, 29 differences between them of over 0.2 eV (0.87 on average) were 58% off, and 86% had the right sign. So rev-vdW-DF2 missed our pass mark (0.2 eV and 25%, with differences under 50% off and 85% right in sign). RPBE met it. Trends between faces are barely tested. No measured case had a halogen, a precursor or a large ligand, or was on Mo or a silicide.", "That check is of clean faces. Among spectators only two values were checked, water's binding among O on Ru and CO's barrier to burning among O on Rh (with 0.44 of a layer, against the measured 0.5), and the mean absolute error was 0.18 eV (20% of the mean size) in rev-vdW-DF2, 0.33 (37%) in r²SCAN+rVV10, 0.18 (21%) in optB88-vdW and 0.27 (30%) in RPBE. These are too few for a pass.", "A lower arrangement may exist. A fragment that is no step's reactant has seldom had such a start.", "Of 161 random states and tops on covered faces, a search twice as long from another seed found one lower by over 0.1 eV for 29 (18%), by 1.12 eV at most, and only a higher one for 25. It found one for 1 of the 2 that had none.", "In 14 random cases with no spin in the narrower cells, VASP's r²SCAN+rVV10 gave the saddles' heights over their two ends within 0.008 eV of this program's on average (1.0% of their mean size), and 0.04 eV at worst."], "outcome": "The top is a saddle that was converged on DFT's forces, with a negative curvature along its mode. DFT relaxations from its two sides gave the structures before and after it. Those could stop at 0.05 eV/Å, so either may be a shelf and no true minimum.", "top_above_the_reactants_eV": {"covered": {"rev-vdW-DF2": 0.02, "r²SCAN+rVV10": 0.02, "optB88-vdW": 0.03, "RPBE": 0.06, "range": "0.04 eV, of values near zero (0.01 eV without RPBE)"}, "clean": {"rev-vdW-DF2": 0.02, "r²SCAN+rVV10": 0.01, "optB88-vdW": 0.03, "RPBE": 0.04}}, "top_above_the_free_molecule_eV": {"covered": {"rev-vdW-DF2": -0.89, "r²SCAN+rVV10": -0.95, "optB88-vdW": -0.87, "RPBE": -0.15, "range": "0.80 eV, 112% of their mean size (0.08 eV without RPBE)", "signs": "agree"}, "clean": {"rev-vdW-DF2": -0.89, "r²SCAN+rVV10": -0.99, "optB88-vdW": -0.86, "RPBE": -0.27}}, "top_above_the_products_eV": {"covered": {"rev-vdW-DF2": 2.52, "r²SCAN+rVV10": 2.77, "optB88-vdW": 2.53, "RPBE": 2.42, "range": "0.35 eV, 14% of their mean size (0.25 eV without RPBE)"}, "clean": {"rev-vdW-DF2": 2.46, "r²SCAN+rVV10": 2.68, "optB88-vdW": 2.46, "RPBE": 2.41}}, "reaction_energy_eV": {"covered": {"rev-vdW-DF2": -2.5, "r²SCAN+rVV10": -2.75, "optB88-vdW": -2.5, "RPBE": -2.35, "range": "0.40 eV, 16% of their mean size (0.25 eV without RPBE)", "signs": "agree"}, "clean": {"rev-vdW-DF2": -2.44, "r²SCAN+rVV10": -2.66, "optB88-vdW": -2.44, "RPBE": -2.37}}, "rise_of_the_top_from_the_clean_face_eV": {"rev-vdW-DF2": 0.01, "r²SCAN+rVV10": 0.04, "optB88-vdW": -0.01, "RPBE": 0.12, "range": "0.13 eV, of values near zero (0.05 eV without RPBE)", "signs": "too near zero to tell"}, "rates": {"about": "By transition-state theory, at kT/h over the highest in free energy of the top and the two sides, with no tunnelling, diffusion or count of equivalent paths. Where two fragments meet, a constant is per site, and is to be multiplied by both coverages. The adsorbate's atoms vibrate harmonically on a rigid slab, with imaginary modes and those under 50 cm⁻¹ raised to that, which understates the entropy of what is loosely bound. They leave out the layer's own vibrations and the entropy of its arrangements.", "°C": [200, 300, 400], "forward": {"rev-vdW-DF2_zero_point_change_to_the_top_eV": -0.03, "rev-vdW-DF2_prefactor_over_the_top_at_300_°C_per_s": "5.6e+12", "log10_rate_constant_per_s": {"rev-vdW-DF2": [12.9, 12.9, 12.9], "r²SCAN+rVV10": [12.8, 12.9, 12.9], "optB88-vdW": [12.8, 12.8, 12.8], "RPBE": [12.4, 12.5, 12.6], "range": [0.5, 0.4, 0.3], "range_without_RPBE": [0.1, 0.1, 0.1]}}, "backward": {"rev-vdW-DF2_zero_point_change_to_the_top_eV": -0.08, "rev-vdW-DF2_prefactor_over_the_top_at_300_°C_per_s": "1.5e+13", "log10_rate_constant_per_s": {"rev-vdW-DF2": [-12.9, -8.3, -5.0], "r²SCAN+rVV10": [-15.5, -10.5, -6.9], "optB88-vdW": [-13.0, -8.3, -5.1], "RPBE": [-11.8, -7.4, -4.2], "range": [3.7, 3.1, 2.7], "range_without_RPBE": [2.6, 2.2, 1.9]}}, "from_the_gas": {"about": "Of an ideal gas that is trapped at every collision, and then either leaves or takes this step, on 15 sites a nm². It assumes a free way to where the path begins, which may be a ready hole in the layer, so the real chance may be orders of magnitude lower.", "collisions_per_site_and_s_at_10_Pa": [7100.0, 6500.0, 6000.0], "log10_chance_per_collision_if_the_way_in_is_free": {"rev-vdW-DF2": [0.0, 0.0, 0.0], "r²SCAN+rVV10": [0.0, 0.0, 0.0], "optB88-vdW": [0.0, 0.0, 0.0], "RPBE": [-0.6, -0.8, -0.9], "range": [0.6, 0.8, 0.9], "range_without_RPBE": [0.0, 0.0, 0.0]}}}, "in_rev-vdW-DF2": {"apart": {"HI*": "I to 3 Mo", "H*": "H to 3 Mo", "I*": "I to 3 Mo"}, "along_the_path": {"before": {"eV_against_the_top_on_the_structures_mesh": -0.02, "parting_I1–H2_Å": 1.81, "bonded": "I to 3 Mo"}, "top": {"eV_against_the_top_on_the_structures_mesh": 0.0, "parting_I1–H2_Å": 1.85, "bonded": "I to 2 Mo"}, "after": {"eV_against_the_top_on_the_structures_mesh": -2.48, "parting_I1–H2_Å": 3.37, "bonded": "I to 3 Mo; H to 2 Mo"}}, "at_the_top": {"bonds_to_the_slab_Å": {"I1–Mo(s)": [2.78, 2.81]}, "own_bonds_Å": {"I1–H2": 1.85}, "bader_charge_e": -0.3, "bader_charges_e": {"I1": -0.11, "H2": -0.19}, "work_function_eV": {"the_layer_alone": 3.73, "with_it": 3.7}, "wavenumbers_cm-1": "321i 43 67 119 365 965", "to_the_nearest_spectators_Å": ["H2–H(l) 2.33", "I1–H(l) 3.29", "I1–H(l) 4.01"], "structure_Å": "I1 0.00 0.00 2.27; H2 1.74 0.36 2.80; Mo(s) 0.72 -1.24 -0.15; Mo(s) -0.26 1.37 -0.13; H(l) 2.72 2.45 2.49; H(l) 1.33 -3.00 2.58; H(l) -3.93 0.77 2.48"}}, "notes": ["Some of the clean face's values are from a cell of another width.", "On the clean face, the saddle's mode hardly changes the reacting I–H distance, so it's mainly another motion, such as a turn, a slide or an approach to the slab."], "doubts": ["The barrier to getting through the layer from the gas has no estimate here, and may be what limits this step.", "Some of these results are doubtful; see the notes after them."], "notes_on_the_results": {"doubts": ["In rev-vdW-DF2 1 of 5 starts of HI* on the clean face didn't stay as they were. The lowest of those became H* + I*, 2.49 eV below the given state, which may be short-lived."]}, "run_times": ["a search for a fragment's layers with the learned potential PET-MAD (172 atoms): 2,164 s on 16 vCPUs (Intel Xeon).", "anneals by molecular dynamics, and relaxations with a learned potential, and not DFT (136 atoms): 90 s on one shared H100.", "relaxations with a learned potential, and not DFT (136 atoms): 2 s on one shared H100.", "rev-vdW-DF2 relaxation of a slab in our DFT code, 4 runs (136 atoms): 226 to 452 s each on 16 vCPUs (AMD EPYC).", "rev-vdW-DF2 single point on a slab in our DFT code, with a search for lower electronic states, 4 runs (136 to 138 atoms): 117 to 1,660 s each on 16 vCPUs (AMD EPYC, Intel Xeon).", "a search for a fragment's poses with the learned potential PET-MAD (102 atoms): 227 s on 16 vCPUs (Intel Xeon).", "a search for a step's saddles with the learned potential PET-MAD, 2 runs (102 to 138 atoms): 1,050 to 1,992 s each on 16 vCPUs (AMD EPYC, Intel Xeon).", "a search for a fragment's poses among spectators with the learned potential PET-MAD (138 atoms): 728 s on 16 vCPUs (AMD EPYC).", "rev-vdW-DF2 search for a saddle and its ends in our DFT code, with the learned potential PET-MAD choosing the steps (138 atoms): 2,023 s on 16 vCPUs (AMD EPYC).", "r²SCAN+rVV10 single point on a slab in our DFT code, with a search for lower electronic states, 2 runs (136 to 138 atoms): 258 to 885 s each on 16 vCPUs (AMD EPYC, Intel Xeon).", "optB88-vdW single point on a slab in our DFT code, with a search for lower electronic states, 2 runs (136 to 138 atoms): 110 to 295 s each on 16 vCPUs (AMD EPYC, Intel Xeon).", "RPBE single point on a slab in our DFT code, with a search for lower electronic states, 2 runs (136 to 138 atoms): 91 to 92 s each on 16 vCPUs (AMD EPYC).", "rev-vdW-DF2 force constants of an adsorbate by finite differences in our DFT code (138 atoms): 515 s on 16 vCPUs (Intel Xeon)."]}